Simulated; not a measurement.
{"formula": "Ag(BF4)2", "space_group": "C2/m", "property": "phonon spectrum", "method": {"name": "harmonic phonons by finite displacements in r²SCAN+rVV10", "program": "Our DFT code for the forces and phonopy 4.13 for the interpolation, with our own scripts for the force constants and sums", "known_error": "In our tests of r²SCAN, 11 of 136 crystals with a measured structure had an imaginary mode, and in 7 crystals whose lowest mode was at 20i to 73i cm⁻¹, VASP's lay within 9 cm⁻¹ of it."}, "notes": ["The force constants are from frozen waves at 6 distinct wavevectors, on a superlattice that is at least 9 Å across.", "The LO–TO splitting is from Born charges and ε∞ found by perturbation theory in our DFT code with PBEsol+U, on the crystal as relaxed in PBEsol+U, with a U of 5 eV on Ag, so the longitudinal modes and the highest frequency are less sure than the rest.", "The optical frequencies at Γ are without the shift of the longitudinal modes.", "The zone's boundary is listed only where a wave doubles the cell.", "The dispersion's lines are in the reciprocal axes of the conventional cell, and run from Γ up to the wave that doubles the primitive cell. A point with * is interpolated, which is least sure for the lowest branches, and can make a real mode imaginary. At ζ = 0 the longitudinal modes have their shift for that direction. On a superlattice under 10 Å across, a low mode with * can be off by half or more, as one was in our test of HfVGe.", "A negative frequency is an imaginary one.", "Wavevectors q are in the reciprocal axes of the conventional cell.", "The remaining notes are on the crystal's structure and ground state.", "Without a U, the gap in r²SCAN+rVV10 of a compound with moments on an open d shell can be several times too narrow.", "r²SCAN+rVV10 can choose the wrong magnetic order, or give one to a crystal that really has none."], "caution": "Some of these results are doubtful; see the notes after them.", "values": {"has_imaginary_modes": true, "most_imaginary_frequency_cm-1": -34, "most_imaginary_at": "q = (1, 0, 1/2)", "highest_frequency_cm-1": 1273, "optical_frequencies_at_gamma_cm-1": [26, 69, 89, 104, 115, 129, 135, 151, 165, 182, 235, 254, 325, 346, 366, 385, 495, 500, 505, 512, 537, 543, 671, 718, 838, 852, 1034, 1048, 1185, 1186], "highest_longitudinal_frequency_at_gamma_cm-1": 1266, "frequencies_at_zone_boundary_cm-1": {"q = (1, 0, 1/2)": [-34, 72, 75, 84, 94, 100, 111, 113, 126, 142, 150, 156, 170, 210, 279, 319, 348, 362, 387, 490, 497, 509, 509, 545, 546, 702, 712, 850, 887, 1022, 1066, 1216, 1226], "q = (1, 0, 0)": [5, 58, 66, 90, 91, 100, 106, 107, 128, 138, 144, 145, 187, 241, 248, 333, 333, 373, 381, 489, 494, 503, 528, 542, 553, 661, 745, 837, 955, 995, 1098, 1175, 1203], "q = (1/2, 1/2, 1/2)": [19, 53, 66, 80, 81, 91, 111, 112, 126, 135, 159, 165, 182, 240, 259, 332, 340, 364, 387, 491, 496, 514, 520, 533, 550, 678, 713, 843, 845, 1053, 1091, 1210, 1224], "q = (0, 0, 1/2)": [25, 41, 49, 68, 69, 96, 108, 111, 117, 125, 132, 174, 199, 226, 276, 320, 350, 376, 378, 490, 493, 496, 526, 528, 555, 686, 706, 839, 848, 1013, 1067, 1197, 1273], "q = (1/2, 1/2, 0)": [46, 58, 64, 70, 77, 100, 111, 118, 125, 137, 154, 156, 194, 217, 277, 333, 336, 365, 389, 496, 499, 513, 515, 534, 552, 708, 716, 848, 852, 1056, 1145, 1188, 1189]}, "dispersion_cm-1": {"(ζ, 0, 0)": {"ζ = 0": [0, 0, 0, 26, 69, 91, 104, 115, 129, 135, 165, 174, 182, 235, 266, 325, 346, 366, 387, 495, 500, 505, 512, 537, 550, 718, 735, 852, 953, 1034, 1048, 1185, 1194], "ζ = 1/2*": [-24, 40, 46, 73, 87, 92, 115, 116, 129, 130, 155, 163, 178, 216, 277, 329, 341, 363, 390, 494, 494, 502, 524, 532, 557, 690, 740, 843, 956, 1004, 1083, 1179, 1200], "ζ = 1": [5, 58, 66, 90, 91, 100, 106, 107, 128, 138, 144, 145, 187, 241, 248, 333, 333, 373, 381, 489, 494, 503, 528, 542, 553, 661, 745, 837, 955, 995, 1098, 1175, 1203]}, "(0, ζ, 0)": {"ζ = 0": [0, 0, 0, 26, 72, 89, 104, 115, 129, 137, 151, 165, 217, 235, 254, 325, 346, 366, 385, 495, 500, 505, 513, 537, 543, 671, 718, 838, 852, 1034, 1185, 1186, 1216], "ζ = 1/6*": [-8, 10, 31, 48, 72, 83, 110, 115, 126, 133, 158, 162, 216, 237, 254, 326, 345, 367, 385, 495, 500, 507, 513, 539, 544, 670, 722, 834, 854, 1041, 1183, 1184, 1214], "ζ = 1/2*": [34, 39, 65, 72, 78, 99, 114, 116, 123, 124, 159, 161, 202, 242, 250, 329, 338, 374, 380, 497, 498, 510, 518, 542, 544, 663, 743, 827, 878, 1052, 1164, 1174, 1199], "ζ = 1": [5, 58, 66, 90, 91, 100, 106, 107, 128, 138, 144, 145, 187, 241, 248, 333, 333, 373, 381, 489, 494, 503, 528, 542, 553, 661, 745, 837, 955, 995, 1098, 1175, 1203]}, "(0, 0, ζ)": {"ζ = 0": [0, 0, 0, 26, 69, 101, 104, 115, 129, 135, 152, 165, 182, 235, 265, 325, 346, 366, 385, 495, 500, 505, 512, 537, 546, 678, 718, 838, 852, 1034, 1048, 1185, 1250], "ζ = 5/24*": [-18, 34, 38, 38, 75, 98, 102, 114, 118, 137, 144, 170, 189, 230, 271, 323, 348, 369, 384, 494, 497, 499, 521, 532, 551, 680, 714, 838, 851, 1024, 1058, 1189, 1259], "ζ = 1/4*": [-17, 39, 40, 45, 77, 95, 102, 112, 119, 136, 141, 171, 191, 229, 273, 322, 348, 370, 383, 494, 496, 498, 522, 531, 552, 681, 712, 839, 850, 1021, 1060, 1191, 1262], "ζ = 1/2": [25, 41, 49, 68, 69, 96, 108, 111, 117, 125, 132, 174, 199, 226, 276, 320, 350, 376, 378, 490, 493, 496, 526, 528, 555, 686, 706, 839, 848, 1013, 1067, 1197, 1273]}}, "density_of_states": {"bin_width_cm-1": 100, "percent_of_modes": [17, 21, 6, 12, 7, 12, 3, 3, 6, 1, 5, 4, 3], "percent_imaginary": 0.8}, "mean_frequency_cm-1": null, "zero_point_energy_meV_per_atom": null, "vibrational_entropy_J_per_K_mol_atoms": null, "isochoric_heat_capacity_J_per_K_mol_atoms": null}, "structure": {"cell": {"a": 8.706, "b": 5.93, "c": 4.756, "beta": 92.8}, "sites": [["Ag", "2a", 0, 0, 0], ["B", "4i", 0.3182, 0, 0.671], ["F", "4i", 0.1465, 0, 0.67], ["F", "4i", 0.3519, 0, 0.3964], ["F", "8j", 0.1334, 0.3076, 0.1838]], "relaxed_in": "r²SCAN+rVV10", "starting_structure": "a calculated one from the Alexandria database"}, "ground_state": {"method": "r²SCAN+rVV10", "program": "our DFT code", "energy_above_hull_meV_per_atom": 11, "magnetic_order": "ferromagnetic", "kind_of_order_is_decided_in_this_method": false}, "notes_on_the_results": {"notes": ["There are imaginary modes at 1 of the 6 wavevectors that were calculated. The lowest calculated mode is 34i cm⁻¹ at q = (1, 0, 1/2). It has 100% of its kinetic energy on F. F moves furthest. So the crystal would distort at 0 K, unless zero-point motion prevents it. Heat can make such a structure stable, which harmonic phonons can't show.", "The sums over the modes don't count as values, since they need every mode to be real. With every imaginary mode, which is 0.8% of all, taken as a real one of the same size, the sums over the zone give a mean frequency of 426 cm⁻¹, a zero-point energy of 79.2 meV per atom, and at 298 K an entropy of 22.8 and a heat capacity of 17.5 J/(K·mol of atoms). The lowest gap in the spectrum runs from 281 to 319 cm⁻¹.", "The forces are those of its calculated ferromagnetic order at 0 K.", "The remaining notes are on the crystal's structure and ground state.", "The crystal's relaxation moved far from the starting structure.", "The magnetic order is undecided, since the lowest states are too close to rank with confidence.", "The gap depends on the order: in r²SCAN+rVV10 and on the same k-points, another state, with opposed spins and no net moment, has a gap that is 0.16 eV wider."]}, "run_times": {"this_property": ["Our DFT code, r²SCAN+rVV10 single point, 92 runs (spin-polarised): from 10 s (11 atoms, 240 k-points) to 33 s (22 atoms, 120 k-points) on 16 vCPUs, summing to 32 min.", "Our DFT code, PBEsol+U single point, 4 runs (11 atoms, spin-polarised): from 7 s (36 k-points, light settings) to 11 s (80 k-points) on 4 vCPUs, summing to 37 s.", "Our DFT code, PBEsol+U search for the lowest filling of the orbitals, 2 runs (11 atoms, spin-polarised, light settings): 5 s (3×3×3 k-mesh) and 5 s (18 k-points) on 4 vCPUs.", "Our DFT code, PBEsol+U relaxation, 2 runs (11 atoms, spin-polarised): 10 s (60 k-points, 2 steps) and 36 s (80 k-points, 15 steps) on 4 vCPUs (AMD EPYC).", "Our DFT code, PBEsol+U relaxation (11 atoms, 245 k-points, spin-polarised, 2 steps): 10 s on 16 vCPUs (AMD EPYC).", "Our DFT code, PBEsol+U single point with band energies (11 atoms, 245 k-points, bands at 115 k-points, spin-polarised): 11 s on 16 vCPUs (AMD EPYC).", "Our DFT code, PBEsol+U single point with band energies (11 atoms, 245 k-points, bands at 16 k-points, spin-polarised): 16 s on 4 vCPUs (AMD EPYC).", "Our DFT code, PBEsol+U DFPT permittivity and Born charges with their ground state (11 atoms, 144 k-points, further k-points of its own for the field's response, spin-polarised): 74 s on 16 vCPUs (AMD EPYC).", "phonopy, phonon spectrum and thermal properties from given force constants (11 atoms): 9 s on 4 vCPUs (Intel Xeon).", "phonopy, phonon density of states from given force constants (11 atoms): 4 s on 4 vCPUs (Intel Xeon).", "phonopy, phonon dispersion from given force constants (11 atoms): 1 s on 4 vCPUs (Intel Xeon).", "Together these used 9.0 vCPU-hours."]}}